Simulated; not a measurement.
{"formula": "CaAgInF6", "space_group": "P4_2nm", "property": "effective masses", "method": {"name": "r²SCAN without spin–orbit coupling or phonons, as the bare bands' conductivity masses, averaged over each edge's carriers at 300 K", "program": "The DFT code and BoltzTraP2 26.3.1", "known_error": "We have no test on bands as narrow as its holes', whose masses depend strongly on the functional, and whose real carriers often hop as small polarons, while in our tests the electrons' masses of 12 semiconductors were 8% off HSE06's."}, "notes": ["A carrier's mass is the harmonic mean over directions.", "The distance to the next band is the least at one k-point, among the states within 0.1 eV of the edge.", "Spin–orbit coupling on its heavy atoms can change the masses markedly.", "Spin–orbit coupling splits a degenerate valence top, and can make the holes' density-of-states mass lighter.", "Values are capped at 50 mₑ. A heavier mass is only rough, and the interpolation's noise can make it far too light.", "The remaining notes are on the crystal's structure and ground state.", "r²SCAN puts Cu's and Ag's filled d levels too high, so such a compound's gap is typically 1 to 2 eV too narrow, and can close."], "structure": {"cell": {"a": 5.205, "c": 10.516}, "sites": [["Ag", "2a", 0, 0, 0], ["Ca", "2a", 0, 0, 0.3303], ["In", "2a", 0, 0, 0.6659], ["F", "4c", 0.1777, 0.1777, 0.51], ["F", "4c", 0.1974, 0.1974, 0.8078], ["F", "4c", 0.2182, 0.2182, 0.179]], "relaxed_in": "r²SCAN", "starting_structure": "a calculated one from the Alexandria database"}, "values": {"electron_mass_mₑ": 0.56, "electron_masses_by_direction_mₑ": {"in the ab plane": 0.57, "along c": 0.55}, "electron_density_of_states_mass_mₑ": 0.56, "effective_density_of_conduction_states_at_300_K_per_cm3": 1e+19, "conduction_bottom_at": "Γ", "distance_to_the_next_conduction_band_eV": 1.22, "hole_mass_mₑ": 5.1, "hole_masses_by_direction_mₑ": {"in the ab plane": 3.4, "along c": "over 50"}, "hole_density_of_states_mass_mₑ": 22, "effective_density_of_valence_states_at_300_K_per_cm3": 2.7e+21, "valence_top_at": "R", "distance_to_the_next_valence_band_eV": 0.0}, "ground_state": {"method": "r²SCAN", "program": "dft", "energy_above_hull_meV_per_atom": 37, "magnetic_order": "none"}, "notes_on_the_results": {"notes": ["Holes, whose edge lies at R: 3.41 mₑ in the ab plane and 1000 along c, with a harmonic mean of 5.10. Their density-of-states mass, with all bands and valleys, is 22.4 mₑ. Two bands meet at the edge."]}, "run_times": {"this_property": ["r²SCAN single point with band energies, 2 runs (18 atoms, 36 k-points): 14 s (bands at 1 k-point) and 25 s (bands at 30 k-points) on 4 vCPUs (AMD EPYC).", "r²SCAN single point with band energies, 4 runs (18 atoms, 36 k-points): from 20 s (bands at 170 k-points) to 41 s (bands at 320 k-points) on 16 vCPUs (AMD EPYC), summing to 1.9 min.", "BoltzTraP2, band interpolation and Boltzmann transport (18 atoms, 5 bands, 408 irreducible k-points): 4 s on 4 vCPUs (AMD EPYC).", "Together these used 34 vCPU-minutes."]}}